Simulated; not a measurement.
{"formula": "Tl2HfI4Cl2", "space_group": "C2/m", "property": "relaxed structure and formation energy", "method": {"name": "r²SCAN+rVV10", "program": "our DFT code", "known_error": "On layered crystals in our tests, it missed measured formation enthalpies by 0.08 eV per atom and volumes by 1.9% on average. Its competing phases and elements may have used any of our builds. Put on one zero, their energies agreed within 0.13 meV per atom in nine of ten, but about one magnetic run in fifty ended in another state."}, "notes": ["The values with spin–orbit coupling rest on a further run, with no atom moved. All the others leave it out. In our tests on six compounds, our DFT code and VASP differed by 0.01 eV per atom on average in the coupling's effect on the formation energy.", "The hull is built from a list of measured and predicted phases of these elements, in the same method. Most of those were relaxed by a learned potential and then loosely by DFT, which in a few left the potential's cell as it was.", "In our tests the cohesive energies of 22 transition metals missed by 0.4 eV per atom on average, and a compound carries its elements' errors in proportion.", "Without spin–orbit coupling, which lowers free atoms of Tl, Pb, Bi and Po, the cohesive energy is too high.", "The formation energy is relative to hcp Tl, hcp Hf, solid I₂ and Cl₂ molecules.", "Our list of phases has no other structure of this formula, so none was compared.", "The gap of a halide in r²SCAN+rVV10 is typically 25 to 35% too narrow, by our tests."], "caution": "Some of these results are doubtful; see the notes after them.", "structure": {"cell": {"a": 12.557, "b": 8.083, "c": 8.082, "beta": 130.5}, "sites": [["Tl", "4i", 0.2513, 0, 0.7943], ["Hf", "2a", 0, 0, 0], ["I", "8j", 0.0293, 0.249, 0.2774], ["Cl", "4i", 0.249, 0, 0.2056]], "relaxed_in": "r²SCAN+rVV10", "before_relaxation": {"source": "a calculated one from the Alexandria database", "space_group": "C2/m", "cell": {"a": 13.337, "b": 8.201, "c": 8.069, "beta": 126.74}, "sites": [["Tl", "4i", 0.2421, 0, 0.7328], ["Hf", "2a", 0, 0, 0], ["I", "8j", 0.0436, 0.248, 0.289], ["Cl", "4i", 0.2197, 0, 0.145]]}}, "values": {"formation_energy_eV_per_atom": -1.226, "energy_above_hull_meV_per_atom": 7, "cohesive_energy_eV_per_atom": 3.43, "band_gap_eV": 2.34, "gap_is_direct": true, "least_direct_gap_eV": 2.34, "density_g_per_cm3": 6.21, "volume_Å3_per_atom": 34.65, "magnetic_order": "none", "formation_energy_with_spin_orbit_eV_per_atom": -1.177, "band_gap_with_spin_orbit_eV": 2.25, "least_direct_gap_with_spin_orbit_eV": 2.25, "dimensions_of_bonding": 2, "is_polar": false, "nearest_neighbours_Å": {"Hf–Cl": 2.41, "Hf–I": 2.85, "Tl–Cl": 3.34}, "neighbours": {"Tl": "1 Cl at 3.34 Å and 8 I (2 at 3.72 and 6 at 3.76 Å)", "Hf": "2 Cl at 2.41 Å (180° apart) and 4 I at 2.85 Å [HfCl₂I₄ octahedron]", "I": "1 Hf at 2.85 Å and 4 Tl (1 at 3.72 and 3 at 3.76 Å)", "Cl": "1 Hf at 2.41 Å and 1 Tl at 3.34 Å (Hf–Cl–Tl 99°)"}, "lowest_mixture_of_other_formulas": [{"formula": "Tl2HfI6", "space_group": "P2_1/c", "share_of_atoms": 0.667, "formation_energy_eV_per_atom": -0.931, "structure_is_from": "Alexandria"}, {"formula": "Tl2HfCl6", "space_group": "P2_1/c", "share_of_atoms": 0.333, "formation_energy_eV_per_atom": -1.836, "structure_is_from": "Alexandria"}], "energy_above_that_mixture_meV_per_atom": 7}, "notes_on_the_results": {"notes": ["DFT reaches this structure both by itself and after a learned potential has taken the relaxation's first steps. No distortion of lower symmetry was looked for, except any that an order of spins or orbitals brings, so the crystal may be unstable against one.", "The crystal's relaxation moved far from the starting structure.", "Through its 8 I and 1 Cl, Tl shares faces with 2 Tl and 1 Hf, edges with 4 Tl and 3 Hf, and corners with 8 Tl. Through its 4 I and 2 Cl, Hf shares faces with 2 Tl, and edges with 6 Tl.", "The strongest bonds, judged by their lengths, form layers, and the shortest contact between those is Tl–I at 3.76 Å.", "No moments survive from a start with parallel spins.", "The band gap is direct, at Γ."]}, "run_times": {"relaxation_and_ground_state": ["The learned potential PET-MAD, first guess at the structure, which DFT may not use (9 atoms): 10 s on 4 vCPUs (Intel Xeon).", "Our DFT code, r²SCAN+rVV10 single point, 3 runs (9 atoms): from 8 s (24 k-points) to 15 s (3×3×3 k-mesh, spin-polarised) on 4 vCPUs (Intel Xeon), summing to 37 s.", "Our DFT code, r²SCAN+rVV10 relaxation, 3 runs (9 atoms): from 12 s (16 k-points, 6 steps) to 23 s (3×3×3 k-mesh, 8 steps) on 4 vCPUs (Intel Xeon), summing to 51 s.", "Our DFT code, r²SCAN+rVV10 relaxation (9 atoms, 5×5×5 k-mesh, 2 steps): 7 s on 16 vCPUs (AMD EPYC).", "Our DFT code, r²SCAN+rVV10 single point with band energies (9 atoms, 3×3×3 k-mesh, bands at 75 k-points): 6 s on 16 vCPUs (AMD EPYC).", "Our DFT code, r²SCAN+rVV10 single point with band energies (9 atoms, 3×3×3 k-mesh, bands at 5 k-points): 18 s on 4 vCPUs (Intel Xeon).", "Our DFT code, r²SCAN+rVV10+SOC single point with band energies (9 atoms, 24 k-points, bands at 10 k-points): 9 s on 16 vCPUs (Intel Xeon).", "Together these used 14 vCPU-minutes."]}}